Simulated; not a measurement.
{"material": "amorphous SiO₂/largely crystalline HfO₂ with an oxide layer of 50% Be and 50% In", "family": "dipole layers between amorphous silica and largely crystalline hafnia", "design": {"dopant": "Be", "codopant": "In", "share": 50}, "added_cations_1e14_per_cm2": {"Be": 3.63, "In": 3.63}, "method": "Learned potentials made this structure. NEP89 quenched the two films, and PET-MAD relaxed them, and then, with every mass set to 25 u, melted the middle of the stack at 5000 K, held it at 3200 K for 4.5 ps, cooled it to 1400 K in 9 ps and then to 100 K, and relaxed it. r²SCAN at 500 eV (PAW, Γ point, dipole correction) then relaxed it for up to 12 steps, towards 0.12 eV/Å. Atoms tagged 0 stayed where the potentials put them, and those tagged 2 moved as one body. The undoped stacks' and crystalline oxides' values were calculated beforehand in the DFT code, with the same PAW files. A threshold shift is the vacuum step of a blank, which is the same stack with a layer of HfO₂, less this stack's.", "check_against_measurements": "This method missed its check: for six elements, differences between mean shifts were 0.32 V off, where 0.25 was allowed and predicting no change gives 0.44. That supports a large change's direction, and not its size. The other quantities are unchecked. No measured shift was compared for Be. No measured shift was compared for In.", "limits": "There is no silicon channel, gate metal or fixed charge, and the layer was put at the interface by hand. The potentials have no explicit long-range electrostatics. PET-MAD's energies favour large dipoles more than r²SCAN's do, so it probably exaggerates differences between layers. The slab's free faces can set its gap. The melt's height is fixed by an assumed volume for each oxide, which the added thickness mostly repeats.", "note": "This is one small glass. Its step scatters from glass to glass by 0.6 to 1.2 V, depending on the layer, so only the mean of many is a prediction. A state's shares are as the DFT code divides it among the atoms, and another division would give other shares.", "zero_of_the_shifts": "The blank only adds HfO₂ to HfO₂, which should shift nothing, yet its vacuum step lies 0.26 ± 0.05 V from that of the stack with no layer, for an unknown cause. So the zero of these shifts is unsure by about that much, and those from the blank were mostly more negative than the measured ones. This layer's mean shift is negative from the blank and positive from the stack with no layer, so the calculation doesn't show which way it moves a threshold.", "threshold_shift_of_all_cells_V": {"mean": -0.078, "standard_error": 0.077, "cells": 125, "mean_from_the_stack_with_no_layer": 0.182}, "r2SCAN": {"vacuum_step_hafnia_less_silica_eV": -1.877, "slab_gap_eV": 2.822, "highest_filled_state_shares": {"O": 0.96, "Si": 0.03, "Hf": 0.0, "In": 0.01, "Be": 0.0}, "lowest_empty_state_shares": {"O": 0.56, "Si": 0.05, "Hf": 0.07, "In": 0.3, "Be": 0.02}, "threshold_shift_V": 0.25, "largest_force_left_eV_per_angstrom": 0.089, "dopants": {"Be": {"effective_coordination_number": 3.03, "oxygen_bond_angstrom": 1.554, "share_of_its_oxygens_on_Si": 0.85, "share_of_its_oxygens_on_Hf": 0.15}, "In": {"effective_coordination_number": 4.94, "oxygen_bond_angstrom": 2.128, "share_of_its_oxygens_on_Si": 0.78, "share_of_its_oxygens_on_Hf": 0.33}}, "Si_O_Si_bridges": 39, "oxygens_on_one_Si": 18, "O_O_bonds": 0}, "structure_from_the_learned_potentials": {"cell_angstrom": [10.5, 10.5, 28.0], "elements": "O O O Si O Si Si Si O O O O O O Si O Si Si O O O O O O Si O Si O O Si Si Si O Si O O O Si Si O O O O O O O O Si O O O Si O Si O O O O O O Si O Si O Si O Si O Si O Si O O O O O O O Hf O O O O O O Hf Hf Hf O Hf O Hf O O Hf O O O O O O O O O O Hf O O Hf O O O O Hf O Hf Hf O O O O Hf O Hf O O Hf O O O Hf Hf O O Hf Hf Hf Hf O Hf Hf O O Hf In O O O In O O In Be O O Be O O Be O Be In", "tags": "101000111111111001111000110001010101111100111011101011100000001001110000112112112122122211111222121211211222112211112222212112211111212222212221111111111111111111", "positions_angstrom": [[8.711, 8.41, 10.012], [4.009, 0.845, 5.629], [1.369, 1.973, 11.264], [4.506, 9.771, 5.744], [3.148, 3.468, 6.097], [2.521, 4.906, 6.693], [4.314, 6.29, 8.935], [8.573, 3.048, 8.946], [9.084, 8.728, 12.655], [7.138, 4.305, 11.256], [0.474, 6.523, 13.38], [8.782, 0.874, 12.886], [0.329, 4.411, 11.885], [8.871, 6.151, 11.523], [8.968, 9.942, 13.735], [4.399, 2.02, 7.989], [7.486, 9.611, 5.936], [4.689, 1.169, 9.367], [7.777, 9.846, 14.789], [0.669, 8.002, 10.162], [6.822, 7.666, 12.077], [7.993, 0.663, 5.794], [10.472, 0.589, 6.179], [8.596, 8.468, 5.522], [5.476, 7.691, 13.032], [5.14, 5.128, 9.778], [9.773, 7.464, 6.077], [3.448, 8.718, 5.033], [9.188, 4.302, 8.207], [2.509, 0.866, 11.428], [3.411, 1.947, 6.692], [8.772, 4.53, 11.569], [0.634, 7.739, 5.188], [1.401, 5.509, 12.549], [2.069, 1.305, 7.35], [2.049, 9.948, 12.033], [2.42, 4.964, 13.906], [7.864, 2.12, 13.272], [4.109, 4.848, 13.784], [6.98, 3.236, 8.969], [2.666, 6.396, 5.985], [0.243, 10.16, 8.574], [0.137, 7.92, 15.846], [3.285, 0.688, 9.996], [5.904, 2.619, 17.174], [9.349, 5.873, 6.004], [5.688, 10.358, 9.339], [0.889, 9.338, 15.498], [3.315, 7.406, 9.372], [8.902, 1.745, 8.073], [2.482, 6.084, 11.581], [9.834, 4.478, 6.718], [5.865, 6.057, 17.35], [6.045, 3.868, 10.143], [9.307, 3.242, 10.468], [1.863, 9.152, 6.873], [10.144, 7.732, 7.654], [6.03, 9.548, 5.163], [9.42, 3.087, 5.913], [0.948, 4.583, 6.867], [9.185, 1.55, 6.472], [3.348, 5.159, 8.05], [8.395, 7.761, 11.514], [7.209, 9.273, 7.499], [2.166, 7.961, 5.759], [5.192, 2.425, 10.489], [10.196, 8.602, 9.095], [8.709, 3.596, 12.994], [1.078, 0.036, 7.235], [4.611, 9.432, 7.342], [5.838, 8.989, 8.297], [5.655, 7.423, 8.685], [4.694, 0.716, 15.396], [5.762, 7.852, 19.291], [1.649, 4.301, 22.914], [5.789, 0.735, 19.109], [8.888, 9.519, 17.459], [4.088, 0.792, 22.964], [9.813, 0.854, 17.748], [3.4, 2.591, 17.301], [1.684, 2.554, 20.958], [3.586, 9.534, 17.4], [1.648, 0.801, 22.911], [6.901, 7.796, 22.915], [3.064, 0.837, 19.069], [5.526, 4.295, 21.441], [0.278, 4.298, 21.439], [8.194, 6.044, 22.539], [0.563, 4.308, 19.312], [7.172, 2.527, 18.815], [6.175, 9.206, 17.026], [2.021, 6.052, 18.849], [5.766, 4.253, 19.235], [4.091, 4.294, 22.965], [5.525, 0.793, 21.442], [9.339, 0.797, 22.967], [3.737, 1.254, 12.507], [1.686, 9.546, 20.957], [7.842, 2.556, 14.865], [9.342, 4.296, 22.965], [0.938, 10.033, 17.036], [0.577, 7.863, 19.179], [9.657, 2.549, 21.149], [0.608, 2.528, 17.412], [8.655, 6.015, 17.362], [8.192, 9.544, 22.54], [9.662, 9.549, 21.151], [4.409, 2.544, 21.151], [7.25, 9.516, 18.804], [4.92, 6.218, 13.469], [6.936, 6.047, 20.956], [9.66, 6.046, 21.146], [3.114, 4.359, 19.028], [4.54, 4.389, 17.504], [8.261, 7.757, 19.158], [9.784, 4.196, 17.641], [8.191, 2.546, 22.542], [4.411, 9.543, 21.149], [6.937, 9.54, 20.958], [6.9, 4.298, 22.912], [1.65, 7.795, 22.908], [4.478, 0.872, 17.496], [1.687, 6.043, 20.953], [9.726, 7.67, 17.7], [0.698, 5.869, 17.324], [4.411, 6.044, 21.149], [0.275, 0.8, 21.441], [8.634, 2.481, 17.36], [3.097, 7.794, 19.101], [8.299, 4.247, 19.098], [2.058, 9.595, 18.83], [1.993, 2.604, 18.841], [9.342, 7.794, 22.961], [0.544, 0.722, 19.324], [0.278, 7.795, 21.437], [5.529, 7.793, 21.442], [2.942, 6.043, 22.537], [2.941, 2.546, 22.54], [4.091, 7.793, 22.965], [7.198, 5.987, 18.852], [2.942, 9.542, 22.539], [6.934, 2.544, 20.959], [6.898, 0.795, 22.912], [4.607, 7.763, 17.651], [5.673, 2.477, 15.001], [9.88, 4.386, 15.513], [3.366, 6.127, 17.195], [10.362, 10.199, 14.579], [3.763, 10.0, 13.776], [4.297, 8.535, 12.294], [6.305, 1.95, 12.943], [2.48, 8.103, 11.07], [0.405, 3.056, 11.15], [8.304, 0.785, 19.15], [4.51, 3.736, 12.737], [8.908, 3.705, 14.642], [4.624, 4.277, 15.281], [2.333, 9.097, 14.913], [4.865, 2.343, 12.185], [5.558, 8.532, 14.457], [6.535, 9.262, 15.428], [0.81, 5.95, 15.257]]}, "structure_after_r2SCAN": {"cell_angstrom": [10.5, 10.5, 28.0], "elements": "O O O Si O Si Si Si O O O O O O Si O Si Si O O O O O O Si O Si O O Si Si Si O Si O O O Si Si O O O O O O O O Si O O O Si O Si O O O O O O Si O Si O Si O Si O Si O Si O O O O O O O Hf O O O O O O Hf Hf Hf O Hf O Hf O O Hf O O O O O O O O O O Hf O O Hf O O O O Hf O Hf Hf O O O O Hf O Hf O O Hf O O O Hf Hf O O Hf Hf Hf Hf O Hf Hf O O Hf In O O O In O O In Be O O Be O O Be O Be In", "tags": "101000111111111001111000110001010101111100111011101011100000001001110000112112112122122211111222121211211222112211112222212112211111212222212221111111111111111111", "positions_angstrom": [[8.659, 8.377, 9.929], [4.009, 0.845, 5.629], [1.302, 1.884, 11.146], [4.506, 9.771, 5.744], [3.148, 3.468, 6.097], [2.521, 4.906, 6.693], [4.301, 6.302, 8.907], [8.518, 3.048, 8.894], [9.03, 8.614, 12.563], [7.101, 4.251, 11.192], [0.536, 6.489, 13.156], [8.774, 0.785, 12.716], [0.274, 4.328, 11.756], [8.845, 6.076, 11.414], [8.906, 9.866, 13.58], [4.399, 2.02, 7.989], [7.486, 9.611, 5.936], [4.67, 1.128, 9.326], [7.688, 9.81, 14.609], [0.598, 7.987, 10.164], [6.772, 7.562, 11.94], [7.993, 0.663, 5.794], [10.472, 0.589, 6.179], [8.596, 8.468, 5.522], [5.426, 7.583, 12.881], [5.109, 5.141, 9.777], [9.773, 7.464, 6.077], [3.448, 8.718, 5.033], [9.188, 4.302, 8.207], [2.455, 0.798, 11.319], [3.411, 1.947, 6.692], [8.746, 4.458, 11.482], [0.634, 7.739, 5.188], [1.402, 5.41, 12.338], [2.069, 1.305, 7.35], [2.019, 9.878, 11.948], [2.38, 4.825, 13.684], [7.807, 1.995, 13.103], [4.061, 4.745, 13.636], [6.929, 3.269, 8.871], [2.666, 6.396, 5.985], [0.243, 10.16, 8.574], [-0.007, 7.782, 15.605], [3.256, 0.619, 9.904], [5.802, 2.457, 16.937], [9.349, 5.873, 6.004], [5.698, 10.344, 9.34], [0.801, 9.177, 15.294], [3.29, 7.448, 9.256], [8.902, 1.745, 8.073], [2.479, 5.936, 11.338], [9.834, 4.478, 6.718], [5.764, 5.912, 17.119], [6.0, 3.854, 10.076], [9.239, 3.155, 10.406], [1.863, 9.152, 6.873], [10.144, 7.732, 7.654], [6.03, 9.548, 5.163], [9.42, 3.087, 5.913], [0.948, 4.583, 6.867], [9.185, 1.55, 6.472], [3.348, 5.159, 8.05], [8.35, 7.675, 11.401], [7.209, 9.273, 7.499], [2.166, 7.961, 5.759], [5.163, 2.397, 10.411], [10.16, 8.605, 9.073], [8.666, 3.481, 12.867], [1.078, 0.036, 7.235], [4.611, 9.432, 7.342], [5.838, 8.989, 8.297], [5.655, 7.423, 8.685], [4.597, 0.582, 15.178], [5.666, 7.704, 19.045], [1.547, 4.143, 22.667], [5.699, 0.588, 18.884], [8.798, 9.356, 17.238], [3.986, 0.634, 22.717], [9.718, 0.694, 17.504], [3.296, 2.441, 17.069], [1.582, 2.396, 20.71], [3.496, 9.387, 17.172], [1.546, 0.642, 22.664], [6.798, 7.637, 22.668], [2.973, 0.688, 18.834], [5.423, 4.137, 21.194], [0.175, 4.139, 21.192], [8.092, 5.886, 22.292], [0.462, 4.155, 19.065], [7.079, 2.371, 18.569], [6.09, 9.096, 16.814], [1.925, 5.908, 18.61], [5.674, 4.096, 18.999], [3.988, 4.136, 22.718], [5.423, 0.635, 21.195], [9.236, 0.638, 22.72], [3.685, 1.187, 12.385], [1.584, 9.387, 20.71], [7.73, 2.444, 14.689], [9.239, 4.138, 22.717], [0.862, 9.855, 16.828], [0.485, 7.698, 18.947], [9.555, 2.39, 20.902], [0.514, 2.367, 17.163], [8.547, 5.86, 17.132], [8.09, 9.385, 22.293], [9.56, 9.391, 20.904], [4.307, 2.385, 20.904], [7.17, 9.365, 18.574], [4.858, 6.111, 13.308], [6.833, 5.888, 20.708], [9.558, 5.888, 20.898], [3.008, 4.21, 18.801], [4.431, 4.24, 17.291], [8.17, 7.596, 18.932], [9.686, 4.038, 17.413], [8.089, 2.387, 22.294], [4.308, 9.384, 20.902], [6.834, 9.382, 20.711], [6.798, 4.14, 22.664], [1.548, 7.636, 22.661], [4.386, 0.726, 17.275], [1.584, 5.884, 20.705], [9.623, 7.505, 17.479], [0.593, 5.736, 17.093], [4.308, 5.885, 20.901], [0.172, 0.641, 21.194], [8.54, 2.327, 17.124], [3.013, 7.64, 18.864], [8.202, 4.093, 18.863], [1.976, 9.441, 18.597], [1.891, 2.448, 18.593], [9.24, 7.636, 22.714], [0.45, 0.568, 19.078], [0.175, 7.637, 21.189], [5.426, 7.635, 21.194], [2.839, 5.885, 22.29], [2.838, 2.387, 22.293], [3.988, 7.635, 22.718], [7.097, 5.832, 18.609], [2.84, 9.384, 22.292], [6.832, 2.386, 20.711], [6.795, 0.636, 22.664], [4.511, 7.617, 17.406], [5.546, 2.359, 14.754], [9.801, 4.274, 15.301], [3.258, 5.984, 16.962], [10.292, 10.117, 14.437], [3.663, 9.884, 13.61], [4.248, 8.427, 12.146], [6.273, 1.744, 12.737], [2.432, 8.015, 10.981], [0.326, 2.957, 11.047], [8.22, 0.636, 18.91], [4.574, 3.596, 12.678], [8.813, 3.569, 14.475], [4.532, 4.178, 15.136], [2.242, 8.893, 14.713], [4.848, 2.218, 12.043], [5.506, 8.399, 14.308], [6.465, 9.177, 15.239], [0.72, 5.831, 15.027]]}, "run_times": ["melt and quench of 2 cells with the learned potential PET-MAD, 64 runs (162 atoms): 2,107 to 5,176 s each on 4 vCPUs (AMD EPYC, Intel Xeon).", "r²SCAN relaxation, 128 runs (162 atoms): 114 to 849 s each on 16 vCPUs (AMD EPYC, Intel Xeon).", "HSE06 single point, 4 runs (162 atoms): 663 to 802 s each on 16 vCPUs (Intel Xeon)."]}